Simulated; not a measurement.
{"formula": "Pd4GeP", "space_group": "Pnma", "property": "electric field gradients and quadrupole couplings", "method": {"name": "r²SCAN", "program": "dft", "known_error": "In our tests on 74 crystals, 83 quadrupole couplings of various elements lay typically 10% from the measured ones, and within 25% four times in five, though small ones can be far off."}, "notes": ["The gradients are for atoms at rest. Vzz is the tensor's principal value of largest size. A coupling is the size of eQVzz/h, for the isotope's tabulated quadrupole moment Q (Stone, IAEA, INDC(NDS)-0833, 2021). A site's number counts its element's sites in the structure's order."], "caution": "Some of these results are doubtful; see the notes after them.", "structure": {"cell": {"a": 6.563, "b": 3.385, "c": 15.816}, "sites": [["Pd", "4c", 0.0173, 0.25, 0.2138], ["Pd", "4c", 0.0439, 0.25, 0.9323], ["Pd", "4c", 0.1051, 0.25, 0.4412], ["Pd", "4c", 0.1552, 0.25, 0.6564], ["Ge", "4c", 0.2846, 0.25, 0.8101], ["P", "4c", 0.2392, 0.25, 0.0584]], "relaxed_in": "r²SCAN", "starting_structure": "a calculated one from the Alexandria database"}, "values": {"sites": {"Pd1": {"Vzz_1e21_V_per_m2": null}, "Pd2": {"Vzz_1e21_V_per_m2": null}, "Pd3": {"Vzz_1e21_V_per_m2": null}, "Pd4": {"Vzz_1e21_V_per_m2": null}, "Ge": {"Vzz_1e21_V_per_m2": 7.28, "asymmetry": 0.74, "Vzz_axis": "along b", "isotope": "73Ge", "quadrupole_coupling_size_MHz": 34.5, "highest_NQR_line_MHz": 5.48}, "P": {"Vzz_1e21_V_per_m2": -2.31, "asymmetry": 0.57}}}, "ground_state": {"method": "r²SCAN", "program": "dft", "energy_above_hull_meV_per_atom": 29, "magnetic_order": "none"}, "notes_on_the_results": {"notes": ["In 10²¹ V/m², Vzz comes out as −2.61 (asymmetry 0.29) at Pd1, +1.56 (asymmetry 0.87) at Pd2, −1.36 (asymmetry 0.69) at Pd3 and −1.93 (asymmetry 0.42) at Pd4. That isn't given as a value, since it's what is left of large parts that cancel, on which our codes have disagreed.", "By Löwdin's projections, Ge's p orbital along the axis of Vzz holds 0.85 electrons, and the two across it 0.99 each on average. These counts move charge from anions to cations, so they compare only between sites with like neighbours, and to about 0.03 electron. In our tests an imbalance of under 0.2 electron followed the gradient poorly.", "At P, a coarser mesh of k-points may change the gradient by up to a quarter, or by 0.04 × 10²¹ V/m² where it is small.", "Where the asymmetry is near 1, Vzz's sign and axis say little."]}, "run_times": {"this_property": ["r²SCAN single point with electric field gradients, 2 runs (24 atoms): 37 s (264 k-points) and 49 s (546 k-points) on 16 vCPUs (Intel Xeon).", "r²SCAN single point (24 atoms, 264 k-points): 57 s on 16 vCPUs (Intel Xeon).", "Together these used 38 vCPU-minutes."]}}